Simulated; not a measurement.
{"formula": "GaTiF6", "space_group": "P-1", "property": "effective masses", "method": {"name": "r²SCAN+U without spin–orbit coupling or phonons, as the bare bands' conductivity masses, averaged over each edge's carriers at 300 K", "program": "The DFT code and BoltzTraP2 26.3.1"}, "notes": ["A carrier's mass is the harmonic mean over directions.", "The distance to the next band is the least at one k-point, among the states within 0.1 eV of the edge.", "A density-of-states mass is that of one band with both spins which would hold as many carriers.", "The moments are held in their order, which a real crystal may have lost at 300 K. Another order, even of nearly the same energy, can halve or double a heavy mass.", "Values are capped at 50 mₑ. A heavier mass is only rough, and the interpolation's noise can make it far too light.", "These masses can depend strongly on the U, and with the same U two codes differed by a quarter in one of our tests. Real carriers in such a crystal may hop as small polarons, which are left out.", "Coordinates of k are in the reciprocal axes of the conventional cell.", "The remaining notes are on the crystal's structure and ground state.", "In our tests on five chlorides and bromides, the gap in r²SCAN with a U was up to 1.5 eV too narrow. We have tested no fluoride, whose gap may be several eV too narrow.", "r²SCAN+U can choose the wrong magnetic order, or give one to a crystal that really has none.", "A U can give moments to a compound with one d electron that really has none, as it does the metal SrVO₃, and VO₂, whose ions really pair.", "With a U, an order of the d orbitals can distort a crystal far more than it really does."], "caution": "Some of these results are doubtful; see the notes after them.", "structure": {"cell": {"a": 5.009, "b": 5.07, "c": 5.35, "alpha": 62.83, "beta": 62.18, "gamma": 60.85}, "sites": [["Ga", "1a", 0, 0, 0], ["Ti", "1h", 0.5, 0.5, 0.5], ["F", "2i", 0.1222, 0.7536, 0.7632], ["F", "2i", 0.2505, 0.6492, 0.2404], ["F", "2i", 0.3593, 0.1285, 0.7508]], "relaxed_in": "r²SCAN+U (U = 1.4 eV on Ti)", "starting_structure": "a calculated one, made by putting other elements into a structure from the Materials Project or the Crystallography Open Database and relaxing it with the learned potential PET-OMat"}, "values": {"electron_mass_mₑ": 9.7, "electron_masses_by_direction_mₑ": {"at 3° from a": 5.9, "at 8° from [01−1]": 9.6, "at 4° from [1−1−1]": 29}, "electron_density_of_states_mass_mₑ": 5.8, "effective_density_of_conduction_states_at_300_K_per_cm3": 3.5e+20, "conduction_bottom_at": "zone-boundary point k = (0.5, 0.5, 0)", "distance_to_the_next_conduction_band_of_its_spin_eV": 0.05, "distance_to_the_conduction_bottom_of_the_other_spin_eV": 0.62, "hole_mass_mₑ": 27, "hole_masses_by_direction_mₑ": {"at 13° from b": 13, "at 12° from the normal to the bc plane": 50, "at 14° from the normal to the ab plane": "over 50"}, "hole_density_of_states_mass_mₑ": 18, "effective_density_of_valence_states_at_300_K_per_cm3": 1.9e+21, "valence_top_at": "near k = (0.22, 0.06, 0.42)", "distance_to_the_next_valence_band_of_its_spin_eV": "over 3", "distance_to_the_valence_top_of_the_other_spin_eV": "over 3"}, "ground_state": {"method": "r²SCAN+U", "program": "dft", "energy_above_hull_meV_per_atom": 0, "magnetic_order": "ferromagnetic", "kind_of_order_is_decided_in_this_method": false}, "notes_on_the_results": {"notes": ["Holes, whose edge lies at a point near k = (0.22, 0.06, 0.42): 12.7 mₑ at 13° from b, 49.5 at 12° from the normal to the bc plane and 74 at 14° from the normal to the ab plane, with a harmonic mean of 26.6. Their density-of-states mass, that of one band with both spins which would hold as many carriers as all their valleys do, is 18.0 mₑ. At the edge's own wavevector, the next band of its spin lies 4.48 eV lower. Among the states within 0.1 eV of the edge, that vertical distance falls to about 4.31 eV. The other spin's edge lies about 4.36 eV lower.", "HSE06 puts the conduction bottom at zone-boundary point k = (0.5, 0, 0.5), so the electrons' masses may differ from these.", "The remaining notes are on the crystal's structure and ground state.", "The crystal's relaxation began in space group R-3 with 8 atoms in the primitive cell, and didn't keep that symmetry.", "The magnetic order is undecided, since the lowest states are too close to rank with confidence.", "The gap depends on the order: in r²SCAN+U and on the same k-points, another state, with opposed spins and no net moment, has a gap that is 0.10 eV wider."], "on_the_method": {"known_error": "We have no test on magnets or on bands as narrow as its electrons' and holes', whose masses depend strongly on the functional and the U, and whose real carriers often hop as small polarons."}}, "run_times": {"this_property": ["r²SCAN+U single point with band energies, 5 runs (8 atoms, 384 k-points, spin-polarised): from 12 s (bands at 1 k-point) to 21 s (bands at 320 k-points) on 16 vCPUs (AMD EPYC), summing to 90 s.", "BoltzTraP2, band interpolation and Boltzmann transport (8 atoms, 3 bands, 406 irreducible k-points): 5 s on 4 vCPUs (Intel Xeon).", "Together these used 24 vCPU-minutes."]}}